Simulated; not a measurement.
{"formula": "MgPd15Sb4", "space_group": "P4/mmm", "property": "optical response and colour of a metal", "method": {"name": "r²SCAN", "program": "dft", "known_error": "In our tests on 21 metals, its reflectance near 633 nm missed the measured one by 4 percentage points in the median, but by 19 to 28 in copper, TiN and AuAl₂, and in an earlier test by 38 in VN."}, "notes": ["The spectrum is that of independent particles, without local fields or spin–orbit coupling. The free electrons' damping isn't calculated, but taken as 0.1 eV. The transitions between bands are smeared by 0.1 eV, and their lifetimes, which would smooth peaks and dips, are left out.", "A reflectance is a flat surface's at normal incidence, and the colour is that of its mirror reflection in daylight. They and ε are means over polarisations. The film is free-standing and has that mean ε, and the sunlight is AM1.5G. The sphere is far smaller than the wavelength, and a value for a range is a mean over photon energy.", "The lowest plasmon is taken as the first energy at which ε₁ rises through zero with an ε₂ under 2, or under 5 if that zero is sharp."], "values": {"unscreened_plasma_energy_of_free_electrons_eV": 2.91, "least_unscreened_plasma_energy_over_polarisations_eV": 2.27, "polarisation_of_plasmon_and_onset": "across c", "lowest_plasmon_eV": null, "interband_onset_eV": null, "reflectance_percent": {"450 nm": 63, "550 nm": 65, "633 nm": 64, "650 nm": 64}, "permittivity_at_633_nm": {"ε1": -4.6, "ε2": 34}, "interband_ε2": {"0.5 eV": 49, "0.75 eV": 50, "1 eV": 36, "1.25 eV": 33, "1.5 eV": 36, "2 eV": 33, "3 eV": 12, "5 eV": 6.4}, "plasmonic_quality_−ε1/ε2_at_633_nm": 0.13, "colour_CIELAB": {"L*": 84, "a*": 0, "b*": 2, "C*": 2}, "sunlight_absorbed_by_an_opaque_piece_percent": 38, "daylight_through_a_10_nm_film_percent": 15, "width_of_hyperbolic_range_eV": 0.0, "absorption_of_a_small_sphere_in_water_um2_per_um3": {"400 to 700 nm": 13, "700 to 1350 nm": 3.5}, "mean_interband_ε2_from_800_to_2500_nm": 40}, "structure": {"cell": {"a": 4.015, "c": 19.908}, "sites": [["Mg", "1a", 0, 0, 0], ["Pd", "1c", 0.5, 0.5, 0], ["Pd", "2e", 0, 0.5, 0.5], ["Pd", "2h", 0.5, 0.5, 0.2013], ["Pd", "2h", 0.5, 0.5, 0.4002], ["Pd", "4i", 0, 0.5, 0.0981], ["Pd", "4i", 0, 0.5, 0.2993], ["Sb", "2g", 0, 0, 0.1911], ["Sb", "2g", 0, 0, 0.3975]], "relaxed_in": "r²SCAN", "starting_structure": "a calculated one from the Alexandria database"}, "ground_state": {"method": "r²SCAN", "program": "dft", "energy_above_hull_meV_per_atom": 35, "magnetic_order": "none"}, "notes_on_the_results": {"notes": ["The free electrons' plasma energy is 2.91 eV (3.2 across c and 2.3 along c). The plasmon is given for light polarised across c, where the crystal conducts best. That polarisation's ε₁ first rises through zero at 0.57 eV, but with an ε₂ of 48 that is too damped to count as a plasmon. That polarisation has no plasmon up to 24 eV.", "For light polarised across c, the ε₂ of the transitions between bands is already over 1 at 0.3 eV, the lowest energy that is looked at, so no onset is given.", "The absorption of a small sphere of it in water has no strong, clear peak between 0.5 and 5 eV, but rises to 71 μm² per μm³ by 5 eV. The sphere's plasmon needs ε₁ near −3.5 and a small ε₂.", "From 4.52 eV to 4.69 eV, ε₁ is negative for one polarisation and positive for another, and that is the widest of several such stretches. But to count as hyperbolic it has to be larger in size than ε₂ in both, and no such range is 0.05 eV wide. Within that stretch it comes nearest at 4.60 eV, where ε is −0.37 + 6.8i across c and 0.19 + 6.7i along c."]}, "run_times": {"this_property": ["r²SCAN single point with independent-particle optics (20 atoms, 256 k-points, 128-point k-mesh for the optics, 347 bands, k·p interpolation between the k-points): 89 s on 16 vCPUs (Intel Xeon)."]}}